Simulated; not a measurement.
{"formula": "EuTiO3", "space_group": "Pm-3m", "property": "the electronic and static permittivities, Born charges and optical vibrations at Γ", "method": {"name": "the dielectric response, starting from the crystal as relaxed in HSE06+D3", "program": "our DFT code", "run_in": "HSE06+D3", "as_run": ["Our DFT code calculated the response to a field and the vibrations at Γ by perturbation theory in HSE06+D3, for the relaxed crystal, in its magnetic order. The force constants come from a coarser k-mesh than usual, on which soft polar vibrations come out too soft."], "by_quantity": ["birefringence: HSE06+D3, of the electrons alone, at long wavelengths; in size", "refractive index: HSE06+D3, of the electrons alone, at long wavelengths"], "in_general": "Perturbation theory gives the electronic permittivity and, except in most magnets, the Born charges. Where it can't take the ground state's functional, another stands in. Harmonic vibrations give the ions' part. Against measurements, r²SCAN's electronic permittivity was typically 5% off (HSE06's 2%), at worst 31% high or 66% low, and the top frequency 3%. Across 120 crystals, r²SCAN's static permittivity was typically 4% off below 20, and 21% above. Our DFT code gives the electrons' response and force constants. A repeat uses VASP. Our own scripts take slopes where runs give only forces or Berry phases, impose symmetry and sum rules, find the modes, and apply Gonze and Lee's formulas.", "caveats": ["In our test on EuS, HSE06's electronic permittivity was about two fifths above the measured one."]}, "notes": ["Our DFT code calculated the response to a field and the vibrations at Γ by perturbation theory in HSE06+D3, for the relaxed crystal, in its magnetic order. The force constants come from a coarser k-mesh than usual, on which soft polar vibrations come out too soft.", "In our test on EuS, HSE06's electronic permittivity was about two fifths above the measured one."], "caution": "Some of these results are doubtful; see the notes after them.", "values": {"electronic_permittivity": 7.18, "static_permittivity": null, "refractive_index": 2.68, "birefringence": 0, "lowest_optical_vibration_at_Γ_in_cm⁻¹": 90, "highest_vibration_at_Γ_without_the_longitudinal_shift_in_cm⁻¹": 566, "highest_vibration_at_Γ_with_the_longitudinal_shift_in_cm⁻¹": 726}, "structure": {"cell": {"a": 3.86}, "sites": [["Eu", "1a", 0, 0, 0], ["Ti", "1b", 0.5, 0.5, 0.5], ["O", "3c", 0, 0.5, 0.5]], "relaxed_in": "HSE06+D3", "starting_structure": "a measured one from the Crystallography Open Database"}, "notes_on_the_results": {"notes": ["Electronic permittivity ε∞, with the ions held: 7.18. Well below the gap and above the vibrations, the mean gives a refractive index of 2.680.", "Born charges in e, as means over directions: Eu +2.50, Ti +7.05, O −3.18 (principal values −5.29, −2.13 and −2.13).", "The static permittivity is too unsure to count as a result. It rests on a soft polar vibration, at about 90 cm⁻¹, which may need a finer k-mesh than this calculation has. As calculated, the static permittivity would be 196. The polar vibrations' mean frequency, weighted by what each adds and taken over inverse squares, is only roughly 98 cm⁻¹.", "Optical vibrations at Γ, without the longitudinal shift, in cm⁻¹: 90* (×3), 179* (×3), 249 (×3), 566* (×3). Those marked * are infrared-active. The lowest one's kinetic energy is 73% O and 26% Eu, and the highest one's 100% O. With the field that a long polar wave brings, the highest frequency in any direction is 726 cm⁻¹, and that vibration's kinetic energy is 81% O and 18% Ti."], "on_the_method": {"caveats": ["The static permittivity is too unsure to count as a result. It rests on a soft polar vibration, at about 90 cm⁻¹, which may need a finer k-mesh than this calculation has."]}}, "run_times": {"this_calculation": ["Our DFT code, HSE06+D3 DFPT Γ-point phonons with their ground state (10 atoms, 4×4×4 k-mesh, spin-polarised): 6.5 min on 16 vCPUs (AMD EPYC).", "Our DFT code, HSE06 single point (10 atoms, 4×4×4 k-mesh, spin-polarised): 14 s on 16 vCPUs (AMD EPYC).", "Our DFT code, HSE06 DFPT permittivity and Born charges with their ground state (10 atoms, 4×4×4 k-mesh, 4×4×4 k-mesh for the field's response in a reduced basis, 3×3×3 k-mesh for the exact exchange in that response, spin-polarised): 7.2 min on 16 vCPUs (Intel Xeon).", "Together these used 3.7 vCPU-hours."]}}